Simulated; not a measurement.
{"formula": "MgMoO4", "space_group": "C2/m", "property": "relaxed structure and ground state", "method": {"name": "B3LYP", "program": "dft", "in_general": "The crystal is relaxed with density functional theory in a plane-wave PAW code, using B3LYP, a hybrid functional that was fitted to molecules, with a fifth of exact exchange, with spin. DFT starts from a learned potential's guess (PET-MAD or PET-OMat) where that lies near the starting structure, and from the starting structure too where the guess goes far. A few collinear magnetic orders are tried wherever a moment survives, and the relaxation keeps the starting symmetry unless such an order lowers it. All this is at 0 K, for perfectly ordered crystals, without zero-point energy, spin–orbit coupling, a Hubbard U or long-range dispersion forces. Here r²SCAN relaxes each crystal first and searches its magnetic orders. B3LYP then relaxes it again on a coarser k-mesh, and its energy is corrected to the usual mesh by the change that r²SCAN shows between the two. In HSE06, where we tested it, that leaves an error of about 2 meV per atom in an insulator, and up to 20 in a metal. Where both functionals give a crystal no moments and a gap of over 0.15 eV, and r²SCAN shows that the coarser mesh displaces its structure, that is corrected in the same way."}, "structure": {"cell": {"a": 10.367, "b": 9.383, "c": 7.061, "beta": 106.45}, "sites": [["Mg", "4g", 0, 0.1802, 0], ["Mg", "4i", 0.2015, 0, 0.3591], ["Mo", "4h", 0, 0.2523, 0.5], ["Mo", "4i", 0.2722, 0, 0.9061], ["O", "4i", 0.142, 0, 0.0385], ["O", "4i", 0.2046, 0, 0.6488], ["O", "8j", 0.0423, 0.154, 0.3062], ["O", "8j", 0.1332, 0.3458, 0.0281], ["O", "8j", 0.1401, 0.3567, 0.6063]], "relaxed_in": "B3LYP", "starting_structure": "a measured one from the Crystallography Open Database", "before_relaxation": {"space_group": "C2/m", "cell": {"a": 10.157, "b": 9.246, "c": 7.03, "beta": 105.9}, "sites": [["Mg", "4g", 0, 0.1766, 0], ["Mg", "4i", 0.1986, 0, 0.3593], ["Mo", "4h", 0, 0.2534, 0.5], ["Mo", "4i", 0.2712, 0, 0.9047], ["O", "4i", 0.1393, 0, 0.0383], ["O", "4i", 0.2003, 0, 0.6318], ["O", "8j", 0.0387, 0.1513, 0.3036], ["O", "8j", 0.1309, 0.3482, 0.0225], ["O", "8j", 0.1342, 0.3573, 0.6113]]}}, "values": {"volume_Å3_per_atom": 13.72, "density_g_per_cm3": 3.72, "formation_energy_eV_per_atom": -2.551, "band_gap_eV": 5.6, "least_direct_gap_eV": 5.62, "magnetic_order": "none"}, "measured": ["Measured at 293 K: a = 10.157 Å, b = 9.246 Å, c = 7.030 Å and β = 105.90° (Gemmi et al., Journal of Applied Crystallography, 2015; COD 2300504). The relaxed volume is 3.8% larger. In the measured cell, the relaxed fractional coordinates put every atom within 0.12 Å of its measured place."], "notes_on_the_results": {"notes": ["Relaxed MgMoO₄: space group C2/m, 24 atoms in the primitive cell, 13.72 Å³ per atom, 3.72 g/cm³", "Neighbours: Mg1 and Mg2 have 6 O at 2.04 to 2.21 Å [MgO₆ octahedron, angles 80 to 99°]. Mo1 and Mo2 have 4 O at 1.74 to 1.85 Å [MoO₄ tetrahedron, angles 105 to 118°]. O1 has 1 Mo at 1.85 Å and 3 Mg (1 at 2.17 and 2 at 2.21 Å). O2, O4 and O5 have 1 Mo at 1.74 to 1.75 Å and 1 Mg at 2.04 to 2.08 Å. O3 has 1 Mo at 1.80 Å and 2 Mg at 2.10 and 2.14 Å. The shortest Mg–Mg distance is 3.26 Å and Mg–Mo 3.48 Å.", "Formation energy: −2.551 eV per atom, from hcp Mg (space group P6_3/mmc), bcc Mo (space group Im-3m) and O₂ molecules.", "Magnetism: no moments.", "r²SCAN had relaxed the crystal to 13.38 Å³ per atom.", "Band gap (B3LYP): 5.60 eV, indirect, from the zone-boundary point k = (1, 0, 0) to Γ. The least direct gap is 5.62 eV, at Γ. On this structure r²SCAN's gap is 4.18 eV, and its least direct gap is 4.21 eV. Here k is in the reciprocal axes of the conventional cell."]}, "run_times": {"this_calculation": ["r²SCAN single point, 2 runs (24 atoms): 7 s (36 k-points, spin-polarised) and 7 s (120 k-points) on 16 vCPUs.", "r²SCAN single point, 2 runs (24 atoms): 8 s (12 k-points) and 38 s (120 k-points) on 4 vCPUs.", "r²SCAN relaxation (24 atoms, 36 k-points, 5 steps): 14 s on 4 vCPUs (Intel Xeon 6975P-C).", "B3LYP relaxation (24 atoms, 12 k-points, 6 steps): 50 s on 16 vCPUs (AMD EPYC).", "r²SCAN single point with band energies, 4 runs (24 atoms, 36 k-points): from 9 s (bands at 17 k-points) to 12 s (bands at 20 k-points) on 16 vCPUs, summing to 41 s.", "B3LYP single point with band energies (24 atoms, 18 k-points, bands at 5 k-points): 22 s on 16 vCPUs (AMD EPYC).", "Together these used 38 vCPU-minutes."]}}